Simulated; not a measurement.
{"formula": "SrGeO3", "space_group": "Pm-3m", "property": "spin–orbit splittings at the band edges", "method": {"name": "r²SCAN with spin–orbit coupling", "program": "dft", "known_error": "In our tests on 11 semiconductors with no atom heavier than tellurium, r²SCAN's split-off energies were typically 5% under the measured ones (in Carrier and Wei, arXiv:cond-mat/0403409), while its gaps are usually too narrow, and its spin splittings have had only one test against measurement (Sakano et al., arXiv:1205.3005)."}, "notes": ["The bands, and so the gap, were made self-consistent with spin–orbit coupling, with no atom moved.", "The crystal has an inversion, which with time reversal keeps every level twofold, so no band's spins are split.", "The remaining notes are on the crystal's structure and ground state.", "The measured crystal that matches it was made under high pressure, and may be only metastable at normal pressure.", "A real form can lie above another if it is made at high pressure or temperature. DFT can also misrank two forms, as r²SCAN puts rutile above anatase, and hcp Co above bcc."], "caution": "The crystal's structure or ground state is in some doubt; see the notes after the results.", "values": {"r²SCAN_gap_without_the_coupling_eV": 0.95, "r²SCAN_gap_with_the_coupling_eV": 0.95, "valence_top_at": "R", "conduction_bottom_at": "Γ", "valence_split_off_energy_eV": 0.019, "valence_spin_splitting_meV": 0, "valence_spin_splitting_coefficient_α_eV_Å": 0, "conduction_spin_splitting_meV": 0, "conduction_spin_splitting_coefficient_α_eV_Å": 0}, "measured": ["The measured band gap is 2.7 eV, an indirect gap, at an unstated temperature, taken here to be of the form with space group Pm-3m (quoted by Liu et al., arXiv:2202.13494, 2022).", "A measured gap includes the effects of vibrations and of spin–orbit coupling, which usually narrow it, and an optical one is lower again by the exciton's binding. Where the gap is indirect, a value that isn't said to be direct or indirect may be the lowest direct gap.", "Measured: band gap 2.7 eV (cubic perovskite).", "Measured: band gap 2.8 eV (cubic perovskite)."], "structure": {"cell": {"a": 3.803}, "sites": [["Sr", "1a", 0, 0, 0], ["Ge", "1b", 0.5, 0.5, 0.5], ["O", "3c", 0, 0.5, 0.5]], "relaxed_in": "r²SCAN", "starting_structure": "a measured one from the Crystallography Open Database"}, "ground_state": {"method": "r²SCAN", "program": "dft", "energy_above_hull_meV_per_atom": 84, "magnetic_order": "none"}, "notes_on_the_results": {"notes": ["Without the coupling, the valence edge at R is a threefold level. With it, the edge there is fourfold, counting spins, and a twofold level lies 19 meV lower, which is the split-off energy.", "Without the coupling, the conduction edge isn't a threefold level that lies clear of the other bands, so it gets no split-off energy.", "The remaining notes are on the crystal's structure and ground state.", "The crystal lies 84 meV per atom above another structure of this formula, a measured one (COD 1530475) in space group P-1.", "At its size, the gap in r²SCAN is typically 20 to 40% too narrow, by our tests, and can be under half the real one."]}, "run_times": {"this_property": ["r²SCAN+SOC single point with band energies (5 atoms, 256 k-points, with a search for the band edges): 9 s on 4 vCPUs (AMD EPYC)."]}}